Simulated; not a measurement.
{"title": "PH₃(g) → PH₂* + H*, at two bonded surface atoms (bare Si and bare Ge) on otherwise H-covered Si(110)", "sort": "dissociative adsorption", "process": "epitaxy on Si from the vapour, or its doping, pretreatment or contamination", "equation": "PH₃(g) → PH₂* + H*", "surface": "H-covered Si(110): unreconstructed. Each dangling bond bears H, except at the reacting site. The site is two bonded surface atoms (Si and Ge), which are bare. What it costs to uncover a site isn't counted. In the equation, * marks a group on the surface.", "molecules": ["phosphine"], "series": [{"series": "dissociative adsorption, as the site's atoms change (reaction: PH₃(g) → PH₂* + H*; crystal: Si; face: (110); cover of the other sites: H; site: two bonded surface atoms)", "what_changes": "the site's atoms", "here": "at two bonded surface atoms (bare Si and bare Ge)"}, {"series": "dissociative adsorption, as the face changes (reaction: PH₃(g) → PH₂* + H*; crystal: Si; cover of the other sites: H; site's atoms: Si and Ge)", "what_changes": "the face", "here": "(110), at two bonded surface atoms (bare Si and bare Ge)"}, {"series": "dissociative adsorption, as the reaction changes (crystal: Si; face: (110); cover of the other sites: H; at two bonded surface atoms (bare Si and bare Ge))", "what_changes": "the reaction", "here": "PH₃(g) → PH₂* + H*"}], "method": {"slab": "The slab has 5 atomic layers, and was built at the bulk's r²SCAN+rVV10 lattice constants. Its lowest layer is held, as is the underside's ending of H. The top's reconstruction and cover were chosen, and weren't tested against others. For this record DFT relaxed all but the 24 held atoms of the slab's 82 (GeSi₅₉H₂₂), in a periodic cell of 11.53 by 10.87 Å at 90° (1.25 nm²) that is 25 Å high.", "dft": "Plane-wave PAW DFT in our DFT code, with a cutoff of 510 eV (around which the plane waves fade out), a 2×2 mesh of k-points shifted from Γ by 0.5 and 0.5 of a step, Gaussian smearing of 0.02 eV and a dipole correction. Each gas is one molecule in a box, at the same cutoff. Structures were converged on r²SCAN+rVV10's own forces, to 0.03 eV/Å unless a doubt says otherwise, by our optimiser, in which a learned potential only chooses the next point. Each energy is then a single point with a search for lower electronic states, magnetic ones included. The values in HSE06-D3(BJ), rev-vdW-DF2 and RPBE are such single points on r²SCAN+rVV10's structures, and not those methods' own minima or saddles. RPBE has no dispersion term, so can put a state that dispersion binds, as it does a large adsorbed molecule, far too high.", "search": "Paths were searched with the potential PET-MAD (PET-MAD-S 1.6, learned from r²SCAN without spin), with D3(BJ) added. From 2 choices of reacting atoms it relaxed 106 poses with the bonds half made, tried to climb from 16 of them to saddles, and drove the bonds from 10 other starts, and found 19 paths, repeats included. The choices were of these sorts: PH₂ goes to the Si atom and H to the Ge atom; PH₂ goes to the Ge atom and H to the Si atom. 4 of the lowest paths were then tried in DFT. The record gives one that runs downhill from the gas if there is one, and otherwise the lowest, preferring those without side reactions. Each saddle has a negative curvature in DFT, and was followed down on both sides. A lower path, or another reaction altogether, may exist. Any barrier between the gas and the path's start wasn't searched for in DFT.", "clusters": "A value “on a cluster” is the slab's in HSE06-D3(BJ), plus the named method's less HSE06-D3(BJ)'s on H15GePSi5, which is cut from each structure around the reacting atoms, with H on its 10 cut bonds. A gas is its own cluster. Those runs are our DFT code's, all-electron and scalar-relativistic, with the functionals in x2c-TZVPPall with added diffuse functions, and with no counterpoise correction. CCSD(T) is on restricted Hartree–Fock orbitals, with a frozen core and frozen natural orbitals, in x2c-TZVPPall, and MP2 adds the step to x2c-QZVPPall with diffuse functions, without extrapolating. Whatever the cluster leaves out, such as most of a molecule's binding by dispersion, stays the hybrid's. As a test of the cut, the change from r²SCAN+rVV10 to HSE06-D3(BJ) in the barrier differs by 0.04 eV between cluster and slab, or 6% of that value.", "zero_point_terms": "They are harmonic, from the vibrations of 12 atoms at and around the reacting bonds, with all the others held. Each is for r²SCAN+rVV10's own states, and needn't suit a method whose value is between others.", "warnings": "The optimiser's points go through the program's interface for dynamics, which can warn of a trajectory's energy whenever the search jumps to an unrelated structure. A real change of electronic state at a given structure shows against its single point, and is then listed as a doubt."}, "known_errors": ["This sort of step missed our check against measurements. Against 3 measured activation energies of hydrides' and HCl's sticking on Si(001) and Ge(001), with zero-point terms added and the lowest of our mechanisms for each, r²SCAN+rVV10 was off by 0.33 eV on average (98% of their mean size), and too low in each. On the same structures the error was 0.26 eV (77%) in HSE06-D3(BJ), 0.21 eV (62%) in rev-vdW-DF2, 0.19 eV (57%) in RPBE. An apparent activation energy of sticking is only a rough measure of the saddle's energy from the gas.", "In 94 random steps of this kind, a second search with two to four times the tries found a path more than 0.1 eV lower, or one with no barrier, in 6, where barriers averaged 1.0 eV. Six slower ones hadn't ended, and neither search can find a mechanism that wasn't among its routes.", "On our structures, mostly of non-metals, VASP's single points repeated 133 of r²SCAN+rVV10's barriers to 0.008 eV on average (1% of their mean size), and 159 reaction energies to 0.012 eV (1%). A finer k-mesh moved such values by under 0.01 eV on average (under 1%), and by 0.17 eV at most.", "Energies are electronic ones, extrapolated to no smearing, with no zero-point, thermal or entropy terms and no spin–orbit coupling. They hold for this slab and coverage, and the slab's size wasn't varied for this case."], "reacting_bonds": {"site_and_mechanism": "PH₂ goes to the Si atom and H to the Ge atom", "bonds_to_form": ["P83–Si5", "H84–Ge2"], "bonds_to_break": ["P83–H84"]}, "outcome": "One saddle was found on the path.", "values": [{"quantity": "barrier", "definition": "The energy of the saddle less that of the path's start.", "eV": {"r²SCAN+rVV10": 0.72, "CCSD(T) on a cluster": 0.92, "HSE06-D3(BJ)": 0.82, "rev-vdW-DF2": 0.72, "RPBE": 0.7, "ωB97M-V on a cluster": 1.03}, "agreement": "The slab's 3 methods with dispersion span 0.10 eV, or 14% of r²SCAN+rVV10's value.", "zero_point_term_to_add_eV": {"r²SCAN+rVV10": -0.11}}, {"quantity": "saddle's energy from the gas", "definition": "The energy of the saddle less that of the reactants apart. It's negative where the saddle lies below the gas's level.", "eV": {"r²SCAN+rVV10": -0.4, "CCSD(T) on a cluster": -0.16, "HSE06-D3(BJ)": -0.42, "rev-vdW-DF2": -0.22, "RPBE": 0.27, "ωB97M-V on a cluster": -0.06}, "agreement": "The slab's 3 methods with dispersion agree on the sign, and span 0.20 eV, or 50% of r²SCAN+rVV10's value. RPBE, without dispersion, has the opposite sign to r²SCAN+rVV10.", "zero_point_term_to_add_eV": {"r²SCAN+rVV10": -0.01}}, {"quantity": "reverse barrier", "definition": "The energy of the saddle less that of the path's end.", "eV": {"r²SCAN+rVV10": 1.61, "CCSD(T) on a cluster": 1.9, "HSE06-D3(BJ)": 1.68, "rev-vdW-DF2": 1.48, "RPBE": 1.49, "ωB97M-V on a cluster": 2.0}, "agreement": "The slab's 3 methods with dispersion span 0.20 eV, or 12% of r²SCAN+rVV10's value.", "zero_point_term_to_add_eV": {"r²SCAN+rVV10": -0.07}}, {"quantity": "adsorption energy", "definition": "The energy of the path's start less that of the reactants apart. It's negative where the gas binds. In that state Si5–P83 formed already, though none of the step's bonds has parted. Only places near the reacting sites were searched.", "eV": {"r²SCAN+rVV10": -1.12, "CCSD(T) on a cluster": -1.08, "HSE06-D3(BJ)": -1.24, "rev-vdW-DF2": -0.95, "RPBE": -0.43, "ωB97M-V on a cluster": -1.09}, "agreement": "The slab's 3 methods with dispersion agree on the sign, and span 0.29 eV, or 26% of r²SCAN+rVV10's value. RPBE, without dispersion, has the same sign as r²SCAN+rVV10.", "zero_point_term_to_add_eV": {"r²SCAN+rVV10": 0.11}}, {"quantity": "reaction energy", "definition": "The energy of the path's end less that of the reactants apart. It's negative where the step releases energy. The product is the minimum in which this path ends, and may not be the lowest.", "eV": {"r²SCAN+rVV10": -2.01, "CCSD(T) on a cluster": -2.06, "HSE06-D3(BJ)": -2.1, "rev-vdW-DF2": -1.71, "RPBE": -1.22, "ωB97M-V on a cluster": -2.06}, "agreement": "The slab's 3 methods with dispersion agree on the sign, and span 0.39 eV, or 19% of r²SCAN+rVV10's value. RPBE, without dispersion, has the same sign as r²SCAN+rVV10.", "zero_point_term_to_add_eV": {"r²SCAN+rVV10": 0.06}}, {"quantity": "reaction energy to the lowest product found", "definition": "The same equation's energy, to the lowest product of a separate search over sites and conformers, which a learned potential proposed and DFT relaxed. No path to that product was calculated. This case's series take this value. Its route or site, before it relaxed: PH₂ goes to the Ge atom and H to the Si atom. In it Ge2 is bonded to P83, Si4, Si5 and Si14; Si5 is bonded to H84, Si3, Si17 and Ge2; P83 is bonded to H86, H85 and Ge2; H84 is bonded to Si5.", "eV": {"r²SCAN+rVV10": -2.11, "HSE06-D3(BJ)": -2.19, "rev-vdW-DF2": -1.82, "RPBE": -1.35}, "agreement": "The slab's 3 methods with dispersion agree on the sign, and span 0.37 eV, or 18% of r²SCAN+rVV10's value. RPBE, without dispersion, has the same sign as r²SCAN+rVV10."}], "rate_constants": {"about": "log₁₀ of rates in s⁻¹ over one saddle at one site, by harmonic transition-state theory. Each takes its method's energies, and r²SCAN+rVV10's quantum vibrations of the atoms that the zero-point terms cover, with those under 50 cm⁻¹ raised to that. The spread is that of the methods with dispersion. It isn't the whole error, since tunnelling, other paths, anharmonic motion and the other atoms' entropy are left out. None is given where a barrier is too low for the theory, or from a molecule that the method binds by under 3kT. They haven't been checked against measurements, and aren't rates of growth or etching.", "tables": [{"of": "From the gas over the saddle. It's for a free site and an ideal gas at 1 Torr, and holds while adsorbed molecules mostly desorb again. None is given where they would mostly fill the site.", "rates": [{"celsius": 400, "log10_per_second": {"r²SCAN+rVV10": 4.7, "CCSD(T) on a cluster": 2.9, "HSE06-D3(BJ)": null, "rev-vdW-DF2": 3.4, "RPBE": -0.3, "ωB97M-V on a cluster": 2.2}}, {"celsius": 600, "log10_per_second": {"r²SCAN+rVV10": 4.2, "CCSD(T) on a cluster": 2.8, "HSE06-D3(BJ)": 4.3, "rev-vdW-DF2": 3.1, "RPBE": 0.3, "ωB97M-V on a cluster": 2.2}, "spread_in_decades": 2.1}, {"celsius": 800, "log10_per_second": {"r²SCAN+rVV10": 3.9, "CCSD(T) on a cluster": 2.7, "HSE06-D3(BJ)": 3.9, "rev-vdW-DF2": 3.0, "RPBE": 0.7, "ωB97M-V on a cluster": 2.2}, "spread_in_decades": 1.7}, {"celsius": 1000, "log10_per_second": {"r²SCAN+rVV10": 3.7, "CCSD(T) on a cluster": 2.7, "HSE06-D3(BJ)": 3.7, "rev-vdW-DF2": 3.0, "RPBE": 1.0, "ωB97M-V on a cluster": 2.3}, "spread_in_decades": 1.4}]}, {"of": "From the path's start over the saddle. The molecule can desorb instead, so this doesn't rank gases by how readily they react.", "rates": [{"celsius": 400, "log10_per_second": {"r²SCAN+rVV10": 7.9, "CCSD(T) on a cluster": 6.4, "HSE06-D3(BJ)": 7.2, "rev-vdW-DF2": 7.9, "RPBE": 8.0, "ωB97M-V on a cluster": 5.6}, "spread_in_decades": 2.3}, {"celsius": 600, "log10_per_second": {"r²SCAN+rVV10": 9.0, "CCSD(T) on a cluster": 7.8, "HSE06-D3(BJ)": 8.4, "rev-vdW-DF2": 9.0, "RPBE": 9.1, "ωB97M-V on a cluster": 7.2}, "spread_in_decades": 1.8}, {"celsius": 800, "log10_per_second": {"r²SCAN+rVV10": 9.7, "CCSD(T) on a cluster": 8.8, "HSE06-D3(BJ)": 9.2, "rev-vdW-DF2": 9.7, "RPBE": 9.8, "ωB97M-V on a cluster": 8.2}, "spread_in_decades": 1.5}, {"celsius": 1000, "log10_per_second": {"r²SCAN+rVV10": 10.2, "CCSD(T) on a cluster": 9.4, "HSE06-D3(BJ)": 9.8, "rev-vdW-DF2": 10.2, "RPBE": null, "ωB97M-V on a cluster": 9.0}, "spread_in_decades": 1.2}]}, {"of": "Backwards from the path's end over the saddle.", "rates": [{"celsius": 400, "log10_per_second": {"r²SCAN+rVV10": 1.1, "CCSD(T) on a cluster": -1.1, "HSE06-D3(BJ)": 0.5, "rev-vdW-DF2": 2.0, "RPBE": 2.0, "ωB97M-V on a cluster": -1.9}, "spread_in_decades": 3.9}, {"celsius": 600, "log10_per_second": {"r²SCAN+rVV10": 3.8, "CCSD(T) on a cluster": 2.1, "HSE06-D3(BJ)": 3.4, "rev-vdW-DF2": 4.5, "RPBE": 4.4, "ωB97M-V on a cluster": 1.5}, "spread_in_decades": 3.0}, {"celsius": 800, "log10_per_second": {"r²SCAN+rVV10": 5.4, "CCSD(T) on a cluster": 4.1, "HSE06-D3(BJ)": 5.1, "rev-vdW-DF2": 6.0, "RPBE": 6.0, "ωB97M-V on a cluster": 3.6}, "spread_in_decades": 2.4}, {"celsius": 1000, "log10_per_second": {"r²SCAN+rVV10": 6.6, "CCSD(T) on a cluster": 5.5, "HSE06-D3(BJ)": 6.3, "rev-vdW-DF2": 7.1, "RPBE": 7.1, "ωB97M-V on a cluster": 5.1}, "spread_in_decades": 2.0}]}]}, "notes": ["HSE06-D3(BJ)'s values, and those on a cluster that build on them, are less sure, since the program warned of the saddle (dispersion reference change)."], "states": {"about": "All of these are r²SCAN+rVV10's, unless a key names another method. An atom's number is its place in the cell, and a bonded neighbour is any atom within about 1.3 times the sum of the covalent radii, which at a saddle can be a mere contact. Energies count from the surface before the step, with any arriving gas far away. An imaginary wavenumber is from DFT's curvature along a direction that the optimiser's model gave, so its size is a lower limit. Stiff vibrations are the harmonic ones above 1300 cm⁻¹, of the atoms around the reacting bonds alone. Bader's charges are left out where their basins were doubtful, and on a slab with covalent bonds between like atoms, where their signs can mislead. Löwdin's are on another scale, and are too positive by the electrons that their orbitals miss, as their mean shows. A slab's gap and edges are those of the whole thin slab at its k-points, surface states and underside included, so they aren't the material's own. Those points omit Γ, so they can overstate even the slab's gap, and serve only to compare states. Where a molecule has no bound empty level, its LUMO is a state of its box. The dipole is the whole cell's, and is positive where its positive end is on top.", "in_order": [{"state": "the surface before the step", "is": "a minimum", "stiff_vibrations_per_cm": [2132, 2157], "bonded_neighbours_Å": {"Ge2": "Si5 2.35, Si4 2.44, Si14 2.51", "Si5": "Si17 2.33, Si3 2.33, Ge2 2.35"}, "loewdin_charges_e": {"Ge2": -0.17, "Si5": 0.23, "mean of all atoms": 0.04}, "gap_eV": {"r²SCAN+rVV10": 1.13, "HSE06-D3(BJ)": 1.54}, "band_edges_from_the_vacuum_eV": {"r²SCAN+rVV10": {"highest_filled": -5.25, "lowest_empty": -4.12}, "HSE06-D3(BJ)": {"highest_filled": -5.45, "lowest_empty": -3.91}}, "dipole_e_Å": -0.06}, {"state": "the arriving gas", "is": "a molecule of PH₃", "lengths_Å": {"P83–H84": 1.42}, "stiff_vibrations_per_cm": [2395, 2403, 2405], "bonded_neighbours_Å": {"P83": "H84 1.42, H85 1.42, H86 1.42", "H84": "P83 1.42"}, "loewdin_charges_e": {"P83": 0.06, "H84": 0.04, "mean of all atoms": 0.05}, "homo_lumo_gap_eV": {"r²SCAN+rVV10": 6.77, "HSE06-D3(BJ)": 6.92}}, {"state": "the path's start", "is": "a minimum", "energy_eV": -1.12, "lengths_Å": {"P83–Si5": 2.3, "H84–Ge2": 3.64, "P83–H84": 1.41}, "stiff_vibrations_per_cm": [2095, 2130, 2413, 2465, 2478], "bonded_neighbours_Å": {"Ge2": "Si5 2.42, Si14 2.43, Si4 2.44", "Si5": "P83 2.30, Si17 2.35, Si3 2.35, Ge2 2.42", "P83": "H86 1.41, H84 1.41, H85 1.41, Si5 2.30", "H84": "P83 1.41"}, "loewdin_charges_e": {"Ge2": -0.29, "Si5": 0.12, "P83": 0.46, "H84": 0.08, "mean of all atoms": 0.04}, "gap_eV": {"r²SCAN+rVV10": 1.87, "HSE06-D3(BJ)": 2.28}, "dipole_e_Å": 0.42}, {"state": "the saddle", "is": "a saddle", "energy_eV": -0.4, "lengths_Å": {"P83–Si5": 2.26, "H84–Ge2": 1.99, "P83–H84": 1.63}, "angles_deg": {"H84–P83–Si5": 82, "P83–H84–Ge2": 115}, "imaginary_wavenumber_per_cm": 880, "stiff_vibrations_per_cm": [1325, 2119, 2135, 2305, 2461], "bonded_neighbours_Å": {"Ge2": "Si4 2.41, Si5 2.41, Si14 2.41", "Si5": "P83 2.26, Si17 2.32, Si3 2.34, Ge2 2.41", "P83": "H86 1.41, H85 1.43, H84 1.63, Si5 2.26", "H84": "P83 1.63"}, "loewdin_charges_e": {"Ge2": -0.23, "Si5": 0.12, "P83": 0.25, "H84": 0.07, "mean of all atoms": 0.04}, "gap_eV": {"r²SCAN+rVV10": 1.95, "HSE06-D3(BJ)": 2.35}, "dipole_e_Å": 0.23}, {"state": "the path's end", "is": "a minimum", "energy_eV": -2.01, "lengths_Å": {"P83–Si5": 2.28, "H84–Ge2": 1.54, "P83–H84": 3.76}, "stiff_vibrations_per_cm": [2053, 2147, 2149, 2381, 2406], "bonded_neighbours_Å": {"Ge2": "H84 1.54, Si5 2.38, Si14 2.38, Si4 2.38", "Si5": "P83 2.28, Si3 2.34, Si17 2.36, Ge2 2.38", "P83": "H85 1.42, H86 1.42, Si5 2.28", "H84": "Ge2 1.54"}, "loewdin_charges_e": {"Ge2": 0.01, "Si5": 0.16, "P83": 0.0, "H84": -0.02, "mean of all atoms": 0.04}, "gap_eV": {"r²SCAN+rVV10": 2.05, "HSE06-D3(BJ)": 2.48}, "dipole_e_Å": -0.07}]}, "structures": {"about": "Positions in Å of the reacting groups and the atoms that hold them, with the vacuum along +z. The slab is periodic in its plane, so two bonded atoms may be printed a cell apart. The minima and saddles are r²SCAN+rVV10's.", "the path's start": "Ge2 3.79 1.05 15.25; Si3 7.69 1.36 14.84; Si4 2.00 2.66 14.88; Si5 5.64 2.50 14.67; Si14 3.84 0.04 13.04; Si17 5.76 4.11 12.96; P83 5.66 3.52 16.73; H84 6.00 2.57 17.70; H85 6.48 4.62 17.07; H86 4.39 3.95 17.16", "the saddle": "Ge2 3.84 1.20 15.09; Si3 7.69 1.35 14.83; Si4 1.96 2.68 14.87; Si5 5.74 2.63 14.69; Si14 3.83 -0.02 13.01; Si17 5.77 4.15 12.94; P83 5.45 3.08 16.88; H84 4.67 1.65 16.84; H85 6.42 3.78 17.66; H86 4.35 3.95 17.03", "the path's end": "Ge2 3.84 1.33 14.88; Si3 7.69 1.34 14.87; Si4 1.90 2.72 14.88; Si5 5.78 2.69 14.93; Si14 3.84 -0.03 12.94; Si17 5.76 4.08 13.02; P83 5.73 3.56 17.04; H84 3.82 0.44 16.14; H85 6.14 4.87 16.72; H86 4.35 3.89 16.99"}, "run_times": ["relaxations with the learned potential PET-MAD and D3(BJ) (82 atoms): 34 s on 8 vCPUs (AMD EPYC).", "r²SCAN+rVV10 relaxation in our DFT code, with the learned potential PET-MAD choosing the steps, 8 runs (82 to 86 atoms): 38 to 71 s each on 16 vCPUs (AMD EPYC).", "r²SCAN+rVV10 single point in our DFT code, with a search for lower electronic states, 11 runs (82 to 86 atoms): 59 to 133 s each on 16 vCPUs (AMD EPYC, Intel Xeon).", "search for the step's paths with the learned potential PET-MAD and D3(BJ) (86 atoms): 1,165 s on 16 vCPUs (AMD EPYC).", "r²SCAN+rVV10 relaxation of a molecule in our DFT code, with the learned potential PET-MAD choosing the steps, 2 runs (4 atoms): 12 to 22 s each on 8 vCPUs (AMD EPYC).", "r²SCAN+rVV10 single point of a molecule in our DFT code, with a search for lower electronic states (4 atoms): 16 s on 8 vCPUs (AMD EPYC).", "r²SCAN+rVV10 search for saddles and their ends in our DFT code, with the learned potential PET-MAD choosing the steps (86 atoms): 865 s on 16 vCPUs (AMD EPYC).", "search for the lowest product with the learned potential PET-MAD and D3(BJ) (86 atoms): 205 s on 16 vCPUs (AMD EPYC).", "rev-vdW-DF2 single point in our DFT code, with a search for lower electronic states, 2 runs (82 to 86 atoms): 82 to 154 s each on 16 vCPUs (AMD EPYC 9755, Intel Xeon).", "RPBE single point in our DFT code, with a search for lower electronic states, 2 runs (82 to 86 atoms): 38 to 61 s each on 16 vCPUs (AMD EPYC, AMD EPYC 9755).", "HSE06-D3(BJ) single point in our DFT code, with a search for lower electronic states (86 atoms): 22 s on one H100.", "ωB97M-V single point in our DFT code, with a search for lower electronic states (86 atoms): 38 s on one H100.", "rev-vdW-DF2 single point of a molecule in our DFT code, with a search for lower electronic states (4 atoms): 9 s on 8 vCPUs (AMD EPYC).", "RPBE single point of a molecule in our DFT code, with a search for lower electronic states (4 atoms): 6 s on 8 vCPUs (AMD EPYC).", "HSE06-D3(BJ) single point of a molecule in our DFT code, with a search for lower electronic states (4 atoms): 10 s on 8 vCPUs (AMD EPYC).", "HSE06-D3(BJ) single point in our DFT code, with a search for lower electronic states (82 atoms): 13 s on one H200.", "rev-vdW-DF2 single points on 3 structures in our DFT code, with a search for lower electronic states (86 atoms): 167 s on 16 vCPUs (AMD EPYC).", "RPBE single points on 3 structures in our DFT code, with a search for lower electronic states (86 atoms): 117 s on 16 vCPUs (AMD EPYC).", "HSE06-D3(BJ) single points on 3 structures in our DFT code, with a search for lower electronic states (86 atoms): 43 s on one H200.", "r²SCAN+rVV10 force constants by finite differences in our DFT code, 4 runs (82 to 86 atoms): 340 to 763 s each on 16 vCPUs (AMD EPYC, Intel Xeon).", "r²SCAN+rVV10 force constants by finite differences in our DFT code (4 atoms): 36 s on 8 vCPUs (AMD EPYC).", "single points of a molecule or a capped cluster in HSE06-D3(BJ), ωB97M-V, r²SCAN+rVV10, in a triple-zeta basis, in our DFT code, 5 runs (4 to 22 atoms): 3 to 29 s each on 8 vCPUs (AMD EPYC, Intel Xeon).", "CCSD(T) of a molecule or a capped cluster in a triple-zeta basis, with MP2 in a quadruple-zeta one, in our DFT code, 4 runs (18 to 22 atoms): 78 to 182 s each on 16 vCPUs (AMD EPYC).", "CCSD(T) of a molecule or a capped cluster in a triple-zeta basis, with MP2 in a quadruple-zeta one, in our DFT code (4 atoms): 3 s on 8 vCPUs (AMD EPYC)."]}